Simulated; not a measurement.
{"formula": "La2AcSb3", "space_group": "Immm", "property": "relaxed structure and formation energy", "method": {"name": "r²SCAN+rVV10", "program": "dft", "known_error": "On compounds with a large volume per atom in our tests, it missed measured formation enthalpies by 0.06 eV per atom and volumes by 1.7% on average."}, "notes": ["A learned potential took the relaxation's first steps, and DFT finished it. No distortion of lower symmetry was looked for, except any that an order of spins or orbitals brings, so the crystal may be unstable against one.", "The values with spin–orbit coupling rest on a further run, with no atom moved. All the others leave it out.", "The hull is built from a list of measured and predicted phases of these elements, in the same method. Most of those were relaxed by a learned potential and then loosely by DFT, which in a few left the potential's cell as it was.", "A label such as Sb1 counts that element's sites, in the structure's order.", "The formation energy is relative to double hcp La, fcc Ac and rhombohedral Sb.", "Our list of phases has no other structure of this formula, so none was compared.", "Actinium has no stable isotope, so this crystal is radioactive."], "caution": "Some of these results are doubtful; see the notes after them.", "values": {"formation_energy_eV_per_atom": -1.504, "energy_above_hull_meV_per_atom": 9, "cohesive_energy_eV_per_atom": 4.95, "band_gap_eV": 0.0, "states_at_fermi_level_per_eV_per_atom": 0.05, "unenhanced_sommerfeld_coefficient_mJ_per_K2_per_mol_of_atoms": 0.13, "density_g_per_cm3": 6.66, "volume_Å3_per_atom": 36.18, "magnetic_order": "none", "formation_energy_with_spin_orbit_eV_per_atom": -1.51, "band_gap_with_spin_orbit_eV": 0.0, "states_at_fermi_level_with_spin_orbit_per_eV_per_atom": 0.08, "dimensions_of_bonding": 3, "is_polar": false, "nearest_neighbours_Å": {"La–Sb": 3.26, "Ac–Sb": 3.31}, "neighbours": {"La": "6 Sb (2 at 3.26, 2 at 3.30 and 2 at 3.31 Å) [octahedron]", "Ac": "6 Sb (2 at 3.31 and 4 at 3.36 Å) [octahedron]", "Sb1": "4 La at 3.30 Å and 2 Ac at 3.31 Å", "Sb2": "4 La (2 at 3.26 and 2 at 3.31 Å) and 2 Ac at 3.36 Å"}, "lowest_mixture_of_other_formulas": [{"formula": "LaSb", "space_group": "Fm-3m", "share_of_atoms": 0.667, "formation_energy_eV_per_atom": -1.52, "structure_is_from": "the Materials Project"}, {"formula": "AcSb", "space_group": "Fm-3m", "share_of_atoms": 0.333, "formation_energy_eV_per_atom": -1.499, "structure_is_by_analogy": true}], "energy_above_that_mixture_meV_per_atom": 9}, "structure": {"cell": {"a": 4.675, "b": 6.621, "c": 14.027}, "sites": [["La", "4i", 0, 0, 0.334], ["Ac", "2a", 0, 0, 0], ["Sb", "2d", 0.5, 0, 0.5], ["Sb", "4j", 0.5, 0, 0.172]], "relaxed_in": "r²SCAN+rVV10", "before_relaxation": {"source": "a calculated one from the Alexandria database", "space_group": "Immm", "cell": {"a": 4.689, "b": 6.633, "c": 14.049}, "sites": [["La", "4i", 0, 0, 0.3341], ["Ac", "2a", 0, 0, 0], ["Sb", "2d", 0.5, 0, 0.5], ["Sb", "4j", 0.5, 0, 0.1721]]}}, "notes_on_the_results": {"notes": ["The states at the Fermi level are averaged over about 0.1 eV. Its bands overlap so little that this average may be what gives it most of them, so they and the Sommerfeld coefficient are only rough.", "No lower state came from starting with parallel spins.", "It has no gap, as the valence and conduction bands overlap, by at least 0.12 eV.", "With spin–orbit coupling it has no gap, as the valence and conduction bands overlap by at least 0.33 eV. Without it there is none, as they overlap by at least 0.12 eV. The two overlaps come from different k-points, so a change in them needn't all be the coupling's.", "Its bands, in r²SCAN+rVV10, touch or overlap only slightly, and that functional can close a real gap."]}, "run_times": {"relaxation_and_ground_state": ["The learned potential PET-MAD, first guess at the structure, which DFT may not use (6 atoms): 17 s on 4 vCPUs (AMD EPYC).", "r²SCAN+rVV10 single point, 4 runs (6 atoms): from 20 s (144 k-points, light settings) to 78 s (144 k-points, spin-polarised, light settings) on 4 vCPUs (Intel Xeon), summing to 3.7 min.", "r²SCAN+rVV10 relaxation, 2 runs (6 atoms): 38 s (200 k-points, 6 steps) and 46 s (432 k-points, 4 steps) on 16 vCPUs (Intel Xeon).", "r²SCAN+rVV10 single point with band energies, 2 runs (6 atoms, 192 k-points): 20 s (bands at 596 k-points) and 22 s (bands at 175 k-points) on 16 vCPUs.", "r²SCAN+rVV10 single point with band energies (6 atoms, 192 k-points, bands at 13 k-points): 47 s on 4 vCPUs (Intel Xeon).", "r²SCAN+rVV10 single point with density of states (6 atoms, 72 k-points, 576-point k-mesh for the density of states): 61 s on 4 vCPUs (Intel Xeon).", "r²SCAN+rVV10+SOC single point with density of states (6 atoms, 72 k-points, 576-point k-mesh for the density of states): 2.1 min on 16 vCPUs (Intel Xeon).", "r²SCAN+rVV10+SOC single point with band energies (6 atoms, 72 k-points, bands at 10 k-points): 48 s on 16 vCPUs (Intel Xeon).", "Together these used 1.7 vCPU-hours."]}}